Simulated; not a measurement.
{"formula": "Na2SrIrO4", "space_group": "I-4m2", "property": "Mössbauer parameters", "of": {"nucleus": "193Ir"}, "method": {"name": "r²SCAN", "program": "dft", "known_error": "These runs use the DFT code's usual PAW data, as the ground state did."}, "notes": ["The hyperfine field rests on the calculated magnetic order, leaves out its orbital and dipolar parts, which can be as large, and isn't given as a value. It has hardly been tested at this nucleus, and may be several times off.", "Spin–orbit coupling is left out, which can move the gradients at and beside Ir. In our tests it moved some heavy elements' by next to nothing, and Bi's in Bi₂Se₃ by over half.", "The gradients are those of the magnetic state, whose order, uneven filling of the orbitals or slight distortion can give a site a gradient or an asymmetry that the structure's symmetry forbids.", "The gradient at Ir depends on how its open d shell is filled, which spin–orbit coupling, left out here, can change. In our tests on four salts of Fe with nearly degenerate d orbitals, the splittings were mostly 1.6 to 3 times too large.", "The remaining notes are on the crystal's structure and ground state.", "With spin–orbit coupling a gap in r²SCAN is usually too narrow, so it needn't be nearer the real one than the gap without.", "The magnetic orders were compared without spin–orbit coupling, which is strong on Ir, and can change which is lowest.", "r²SCAN can choose the wrong magnetic order, or give one to a crystal that really has none."], "caution": "The crystal's structure or ground state is in some doubt; see the notes after the results.", "values": {"sites": {"Ir": {"isomer_shift_mm_per_s": 1.96, "quadrupole_splitting_mm_per_s": 8.68, "Vzz_1e21_V_per_m2": 56.3, "asymmetry": 0.0, "Vzz_axis": "along c", "contact_hyperfine_field_T": null}}}, "structure": {"cell": {"a": 5.866, "c": 6.552}, "sites": [["Na", "2a", 0, 0, 0], ["Na", "2c", 0, 0.5, 0.25], ["Sr", "2b", 0, 0, 0.5], ["Ir", "2d", 0, 0.5, 0.75], ["O", "8h", 0.2711, 0.7711, 0.25]], "relaxed_in": "r²SCAN", "starting_structure": "a calculated one from the Alexandria database"}, "ground_state": {"method": "r²SCAN", "program": "dft", "energy_above_hull_meV_per_atom": 45, "magnetic_order": "antiferromagnetic"}, "notes_on_the_results": {"notes": ["The parameters are for atoms at rest. Velocities are for the γ ray of 73 keV. The splitting has the sign of eQVzz, for the ground level's tabulated quadrupole moment Q of +751 mb (Stone, IAEA, INDC(NDS)-0833, 2021).", "At Ir the calculation gives a contact hyperfine field of size 83.1 T.", "By Löwdin's projections in the DFT code, Ir's d orbitals hold 6.97 electrons, and dxy + dx²−y² − (dxz + dyz)/2 − dz² is −0.76, with z along the axis of Vzz. These counts move charge from anions to cations, so they compare only between sites with like neighbours, and to about 0.03 electron. A positive imbalance makes Vzz more positive, but uneven p orbitals, which aren't counted, often outweigh it.", "The isomer shift is against Ir metal, from the density at the nucleus by a straight line that is fitted to the measured shifts of 7 sites. So few sites make the known error itself unsure, and five of them are complex ions, which we calculated in salts of our own choice.", "The remaining notes are on the crystal's structure and ground state.", "Without a U, the gap in r²SCAN of a compound with moments on an open d shell can be several times too narrow."]}, "run_times": {"this_property": ["r²SCAN single point with electric field gradients (16 atoms, 192 k-points, spin-polarised): 2.0 min on 4 vCPUs (Intel Xeon).", "r²SCAN single point (16 atoms, 192 k-points, spin-polarised): 9 s on 16 vCPUs (AMD EPYC).", "Together these used 10 vCPU-minutes."]}}